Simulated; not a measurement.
{"formula": "TaNiVS4", "space_group": "Imma", "property": "plasma frequency and Fermi velocity", "method": {"name": "r²SCAN", "program": "The DFT code and BoltzTraP2 26.3.1", "known_error": "In our tests on 28 metals, its plasma frequencies missed the measured ones by 13% in the median and were mostly too high, most of all in the magnets Fe and FeSn, at 1.7 and 2.6 times the measured."}, "notes": ["BoltzTraP2 interpolated the bands from 171 irreducible k-points. The sums over the Fermi surface are at 300 K, without spin–orbit coupling. The plasma frequency is Drude's, unscreened. All electrons are taken to have one mean free path λ, which isn't calculated. Correlations that make electrons heavier are left out.", "These are the figures of the magnetic order that is given, and can change much with that order.", "The remaining notes are on the crystal's structure and ground state.", "Without a U, r²SCAN can turn an insulating sulfide or selenide with moments into a metal, as r²SCAN did GaV₄S₈ in our tests, though most such metals had no gap in HSE06 either.", "r²SCAN can give a metal moments that are too large, or that the real one lacks, and can choose the wrong order."], "values": {"plasma_frequency_eV": 1.88, "rms_fermi_velocity_1e5_m_per_s": 2.86, "resistivity_times_mean_free_path_1e-16_ohm_m2": 43.2, "lowest_plasma_frequency_eV": 1.49, "highest_plasma_frequency_eV": 2.37, "resistivity_times_mean_free_path_along_best_axis_1e-16_ohm_m2": 30.2, "resistivity_times_mean_free_path_along_worst_axis_1e-16_ohm_m2": 62.7, "spin_polarisation_of_current_percent": 1}, "structure": {"cell": {"a": 6.981, "b": 7.204, "c": 9.62}, "sites": [["Ni", "4e", 0, 0.25, 0.6234], ["Ta", "4c", 0.25, 0.25, 0.25], ["V", "4a", 0, 0, 0], ["S", "8h", 0, -0.0059, 0.7461], ["S", "8i", 0.2359, 0.25, 0.9963]], "relaxed_in": "r²SCAN", "starting_structure": "a calculated one from the Alexandria database"}, "ground_state": {"method": "r²SCAN", "program": "dft", "energy_above_hull_meV_per_atom": 56, "magnetic_order": "ferrimagnetic"}, "notes_on_the_results": {"notes": ["The plasma frequency is 2.37 eV along a, 1.68 along b and 1.49 along c, with a root mean square of 1.88.", "The resistivity times λ is 30.2 × 10⁻¹⁶ Ω m² along a, 49.2 along b and 62.7 along c, with a harmonic mean of 43.2.", "The mean plasma frequency is 1.34 eV for the majority spin and 1.32 eV for the minority spin, which add in squares. In these sums the two spins have 0.18 and 0.10 states per eV and atom, with root-mean-square velocities of 2.56 and 3.33 × 10⁵ m/s. With one relaxation time, the current's spin polarisation is 1%, in favour of the majority spin."]}, "run_times": {"this_property": ["r²SCAN single point with band energies, 3 runs (14 atoms, 7×7×7 k-mesh, spin-polarised): from 27 s (bands at 58 k-points) to 74 s (bands at 320 k-points) on 16 vCPUs (Intel Xeon), summing to 2.2 min.", "BoltzTraP2, band interpolation and Boltzmann transport, 2 runs (14 atoms): 3 s (13 bands, 58 irreducible k-points) and 4 s (14 bands, 171 irreducible k-points) on 4 vCPUs (AMD EPYC).", "Together these used 36 vCPU-minutes."]}}